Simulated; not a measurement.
{"formula": "Au2SeS", "space_group": "Cm", "property": "electronic permittivity and Born charges", "method": {"name": "HSE06 perturbation theory, with the ions held, on the structure from r²SCAN+rVV10", "program": "dft", "known_error": "In our tests of HSE06 on 19 crystals without moments, the electronic permittivity was typically 2% from the measured one, and at worst 35% too low."}, "notes": ["The indices and the reflectance, at normal incidence, hold well below the gap and above the vibrations, and the polarisability is by Clausius and Mossotti's relation. A single permittivity is a mean over directions, and the single index and the reflectance follow from the mean electronic permittivity. The principal indices are listed lowest first, and the birefringence is their spread.", "Tensors have x along a and y in the plane of a and b, and a Born tensor is that of the atom at its site's listed position, with a row for each direction of the field. An element's sites are numbered in the structure's order.", "The structure's stability wasn't tested in HSE06.", "The values leave out spin–orbit coupling."], "caution": "Some of these results are doubtful; see the notes after them.", "structure": {"cell": {"a": 8.284, "b": 3.59, "c": 6.262, "beta": 104.91}, "sites": [["Au", "2a", 0, 0, 0], ["Au", "2a", 0.4996, 0, 0.4857], ["Se", "2a", 0.1581, 0, 0.7236], ["S", "2a", 0.8529, 0, 0.2667]], "relaxed_in": "r²SCAN+rVV10", "starting_structure": "a calculated one from the Open Quantum Materials Database"}, "values": {"electronic_permittivity": 11.1, "refractive_index": 3.33, "principal_refractive_indices": [2.559, 3.41, 3.889], "birefringence": 1.33, "reflectance_below_the_gap": 0.29, "electronic_polarisability_Å3_per_formula_unit": 16.6, "electronic_permittivity_tensor": [[6.96, 0, 1.39], [0, 15.1, 0], [1.39, 0, 11.2]], "born_charges_e": [{"site": "Au1", "mean": 0.21, "tensor": [[0.13, 0, -0.27], [0, 0, 0], [-0.41, 0, 0.51]]}, {"site": "Au2", "mean": 1.56, "tensor": [[0.19, 0, 0.05], [0, 3.82, 0], [0.43, 0, 0.68]]}, {"site": "Se", "mean": -0.5, "tensor": [[0.08, 0, 0.19], [0, -1.34, 0], [0.11, 0, -0.23]]}, {"site": "S", "mean": -1.28, "tensor": [[-0.4, 0, 0.04], [0, -2.48, 0], [-0.13, 0, -0.96]]}]}, "ground_state": {"method": "r²SCAN+rVV10", "program": "dft", "energy_above_hull_meV_per_atom": 4, "magnetic_order": "none"}, "notes_on_the_results": {"notes": ["Those differ slightly, which adds to the error of any difference between the runs, and can by itself fail a check.", "The field's first k-mesh was too coarse, so HSE06's response is from a finer one.", "Light that passes straight through the layers has indices of 3.097 and 3.889, which differ by 0.793.", "Where the gap without exact exchange is narrow or closed, as it is here, HSE06's electronic permittivity can be far off.", "The remaining notes are on the crystal's structure and ground state.", "In r²SCAN+rVV10, a gap as narrow as this crystal's is often half the real one, or less."]}, "run_times": {"this_property": ["HSE06 single point (4 atoms, 100 k-points): 8 s on 16 vCPUs (AMD EPYC).", "HSE06 DFPT permittivity and Born charges with their ground state (4 atoms, 100 k-points): 6.4 min on 16 vCPUs (AMD EPYC).", "r²SCAN DFPT permittivity and Born charges with their ground state (4 atoms, 100 k-points): 74 s on 4 vCPUs (AMD EPYC).", "r²SCAN DFPT permittivity and Born charges with their ground state (4 atoms, 240 k-points, further k-points of its own for the field's response): 25 s on 16 vCPUs (AMD EPYC).", "HSE06 DFPT permittivity and Born charges with their ground state (4 atoms, 400 k-points, further k-points of its own for the field's response): 2.1 min on 32 vCPUs (AMD EPYC).", "Together these used 3.1 vCPU-hours."]}}